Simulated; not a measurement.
{"formula": "SrSiO3", "space_group": "C2/c", "property": "electric field gradients and quadrupole couplings", "method": {"name": "r²SCAN", "program": "dft", "known_error": "In our tests on 74 crystals, 83 quadrupole couplings of various elements lay typically 10% from the measured ones, and within 25% four times in five, though small ones can be far off."}, "notes": ["The gradients are for atoms at rest. Vzz is the tensor's principal value of largest size. A coupling is the size of eQVzz/h, for the isotope's tabulated quadrupole moment Q (Stone, IAEA, INDC(NDS)-0833, 2021). A site's number counts its element's sites in the structure's order.", "The remaining notes are on the crystal's structure and ground state.", "The gap in r²SCAN is typically 20 to 30% too narrow, by our tests."], "values": {"sites": {"Sr1": {"Vzz_1e21_V_per_m2": -6.28, "asymmetry": 0.24, "isotope": "87Sr", "quadrupole_coupling_size_MHz": 46.3, "highest_NQR_line_MHz": 7.68}, "Sr2": {"Vzz_1e21_V_per_m2": 2.96, "asymmetry": 0.47, "isotope": "87Sr", "quadrupole_coupling_size_MHz": 21.8, "highest_NQR_line_MHz": 3.57}, "Si1": {"Vzz_1e21_V_per_m2": -5.75, "asymmetry": 0.53}, "Si2": {"Vzz_1e21_V_per_m2": -5.82, "asymmetry": 0.52}, "O1": {"Vzz_1e21_V_per_m2": 7.19, "asymmetry": 0.3, "Vzz_axis": "along a", "isotope": "17O", "quadrupole_coupling_size_MHz": 4.45, "highest_NQR_line_MHz": 1.31}, "O2": {"Vzz_1e21_V_per_m2": 3.77, "asymmetry": 0.12, "Vzz_axis": "towards a neighbouring Si", "isotope": "17O", "quadrupole_coupling_size_MHz": 2.33, "highest_NQR_line_MHz": 0.697}, "O3": {"Vzz_1e21_V_per_m2": 7.15, "asymmetry": 0.29, "Vzz_axis": "at 22° to its shortest bond (to Si)", "isotope": "17O", "quadrupole_coupling_size_MHz": 4.42, "highest_NQR_line_MHz": 1.31}, "O4": {"Vzz_1e21_V_per_m2": 4.12, "asymmetry": 0.09, "Vzz_axis": "at 13° to its shortest bond (to Si)", "isotope": "17O", "quadrupole_coupling_size_MHz": 2.55, "highest_NQR_line_MHz": 0.763}, "O5": {"Vzz_1e21_V_per_m2": 3.92, "asymmetry": 0.13, "Vzz_axis": "at 12° to its shortest bond (to Si)", "isotope": "17O", "quadrupole_coupling_size_MHz": 2.43, "highest_NQR_line_MHz": 0.726}}}, "structure": {"cell": {"a": 12.347, "b": 7.153, "c": 10.89, "beta": 111.61}, "sites": [["Sr", "4c", 0.25, 0.25, 0], ["Sr", "8f", 0.0868, 0.2404, 0.4991], ["Si", "4e", 0, 0.8315, 0.25], ["Si", "8f", 0.1239, 0.4579, 0.2462], ["O", "4e", 0, 0.3686, 0.25], ["O", "8f", 0.0472, 0.0655, 0.8893], ["O", "8f", 0.1067, 0.3105, 0.7482], ["O", "8f", 0.127, 0.4079, 0.1049], ["O", "8f", 0.2224, 0.4058, 0.3846]], "relaxed_in": "r²SCAN", "starting_structure": "a measured one from the Crystallography Open Database"}, "ground_state": {"method": "r²SCAN", "program": "dft", "energy_above_hull_meV_per_atom": 0, "magnetic_order": "none"}, "notes_on_the_results": {"notes": ["By Löwdin's projections, O1's p orbital along the axis of Vzz holds 1.60 electrons, and the two across it 1.78 each on average; O3's p orbital along the axis of Vzz holds 1.60 electrons, and the two across it 1.78 each on average; O4's p orbital along the axis of Vzz holds 1.64 electrons, and the two across it 1.75 each on average. These counts move charge from anions to cations, so they compare only between sites with like neighbours, and to about 0.03 electron. So small an imbalance says little about the gradient."]}, "run_times": {"this_property": ["r²SCAN single point with electric field gradients (30 atoms, 96 k-points): 16 s on 16 vCPUs (AMD EPYC).", "r²SCAN single point (30 atoms, 96 k-points): 18 s on 16 vCPUs (Intel Xeon).", "Together these used 9.1 vCPU-minutes."]}}